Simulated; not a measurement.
{"formula": "Rb2Hg2TeO6", "space_group": "C2/m", "property": "electric field gradients and quadrupole couplings", "method": {"name": "r²SCAN", "program": "dft", "known_error": "These runs use's own PAW data, which differ from the ground state's."}, "notes": ["The gradients are for atoms at rest. Vzz is the tensor's principal value of largest size. A coupling is the size of eQVzz/h, for the isotope's tabulated quadrupole moment Q (Stone, IAEA, INDC(NDS)-0833, 2021). A site's number counts its element's sites in the structure's order.", "Spin–orbit coupling is left out, which can move the gradients at and beside Hg and Te. In our tests it moved some heavy elements' by next to nothing, and Bi's in Bi₂Se₃ by over half.", "We haven't compared a gradient at Hg with measurement, so the known error doesn't cover it."], "structure": {"cell": {"a": 6.096, "b": 9.862, "c": 6.935, "beta": 112.34}, "sites": [["Rb", "4g", 0, 0.1803, 0], ["Hg", "4h", 0, 0.3322, 0.5], ["Te", "2c", 0, 0, 0.5], ["O", "4i", 0.2191, 0, 0.3492], ["O", "8j", 0.1906, 0.1406, 0.685]], "relaxed_in": "r²SCAN", "starting_structure": "a guess, made by putting other elements into a known structure and scaling its cell"}, "values": {"sites": {"Rb": {"Vzz_1e21_V_per_m2": -9.37, "asymmetry": 0.4, "isotope": "87Rb", "quadrupole_coupling_size_MHz": 30.3, "highest_NQR_line_MHz": 15.5}, "Hg": {"Vzz_1e21_V_per_m2": 31.8, "asymmetry": 0.4, "Vzz_axis": "at 88° to its shortest bond (to O)", "isotope": "201Hg", "quadrupole_coupling_size_MHz": 297, "highest_NQR_line_MHz": 153}, "Te": {"Vzz_1e21_V_per_m2": 7.17, "asymmetry": 0.39}, "O1": {"Vzz_1e21_V_per_m2": 8.71, "asymmetry": 0.35, "isotope": "17O", "quadrupole_coupling_size_MHz": 5.39, "highest_NQR_line_MHz": 1.58}, "O2": {"Vzz_1e21_V_per_m2": 10.1, "asymmetry": 0.45, "isotope": "17O", "quadrupole_coupling_size_MHz": 6.23, "highest_NQR_line_MHz": 1.8}}}, "ground_state": {"method": "r²SCAN", "program": "dft", "energy_above_hull_meV_per_atom": 34, "magnetic_order": "none"}, "notes_on_the_results": {"notes": ["The remaining notes are on the crystal's structure and ground state.", "At its size, the gap in r²SCAN is typically 20 to 40% too narrow, by our tests, and can be under half the real one."]}, "run_times": {"this_property": ["r²SCAN single point with electric field gradients (11 atoms, 192 k-points): 37 s on 4 vCPUs (Intel Xeon)."]}}